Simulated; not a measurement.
{"formula": "Ge3Ir2S3", "space_group": "R-3", "property": "point defect", "of": {"defect": "As on S's site", "site": ["S", "18f", 0.0508, 0.596, 0.0958]}, "method": {"name": "r²SCAN supercell at one k-point, searched from several starting structures in PBEsol, corrected for its size, and set against HSE06's band edges", "program": "VASP 6.6.1, with our DFT code for the band edges and the permittivity, and pydefect 0.10.1 for the correction", "known_error": "Twenty-four acceptors' levels were 0.26 eV from measured ones on average, and mostly too deep; formation energies were 0.5 eV off for Schottky and Frenkel pairs, nearly all in halides, and a like calculation of neutral oxygen vacancies was 0.8 eV off."}, "notes": ["Charges from +1 to −1 were calculated, in a supercell of 64 atoms whose images lie 11.8 Å apart. There, at one mean-value k-point, away from Γ, VASP relaxed nine defect structures with PBEsol, and then, with r²SCAN, the best at each charge that the defect held. A relaxation stops, often at its first step in the second functional, once it is predicted to gain under 4 meV more in the first or 8 meV in the second, and that gain is counted. One that runs out of steps may have up to 50 meV left. The size correction (after Kumagai and Oba) uses a static permittivity of 16.6 to 17.0 by axis. Of two sites it is on the one that is lowest at a charge of −1, by 0.01 eV in PBEsol. Its other charges were started only there, and on another site its levels may differ.", "This method can miss carriers that trap themselves on low-spin Co in its oxides, so it may miss one on Ir here, and a shallow level may in truth be deep.", "Only the nearest neighbours are listed, so longer bonds may be left out.", "The remaining notes are on the crystal's structure and ground state.", "The gap in r²SCAN is typically 20 to 30% too narrow, by our tests."], "structure": {"cell": {"a": 11.768, "c": 14.482}, "sites": [["Ge", "18f", 0.0168, 0.1781, 0.3399], ["Ge", "18f", 0.0588, 0.6, 0.6027], ["Ir", "6c", 0, 0, 0.2482], ["Ir", "18f", 0.0004, 0.4987, 0.7528], ["S", "18f", 0.0251, 0.1881, 0.8348], ["S", "18f", 0.0508, 0.596, 0.0958]], "relaxed_in": "r²SCAN", "starting_structure": "a calculated one from the Open Quantum Materials Database"}, "values": {"host_band_gap_eV": 1.59, "stable_charges": [0, -1], "transition_levels": [{"charges": "0/-1", "above_valence_band_eV": 0.01, "below_conduction_band_eV": 1.58, "kind": "shallow acceptor"}], "formation_energy_with_fermi_level_at_valence_band_top_eV": {"0": 0.51, "-1": 0.52}, "formation_energy_with_fermi_level_in_mid_gap_eV": -0.28, "growth_for_these_energies": {"favours_the_defect": "most", "chemical_potentials_from_elements_at_0_K_eV": {"As": -0.43, "S": -1.04}, "in_equilibrium_with": ["elemental Ge", "solid IrAs₂ from the Materials Project", "solid Ir₄Ge₅ from the Materials Project"]}}, "ground_state": {"method": "r²SCAN", "program": "our DFT code", "energy_above_hull_meV_per_atom": 0, "magnetic_order": "none"}, "notes_on_the_results": {"notes": ["Aligned by the mean electrostatic potential, HSE06's valence-band top lies 0.20 eV below r²SCAN's, and its conduction-band bottom 0.20 eV above r²SCAN's, whose gap is 1.19 eV with the supercell's settings. These values leave out spin–orbit coupling, which hardly changes the ground state's gap. Unless it is said below, a deep level stays put while those edges move, so its depth changes by that edge's shift.", "The level (0/−1) is shallow: no deeper state of its hole was found by a search that began in PBEsol, and a hydrogen-like model with a calculated band mass of 0.22 free-electron masses binds it by roughly 0.01 eV.", "At a charge of −1, it has 2 Ge at 2.40 to 2.52 Å and 2 Ir at 2.45 to 2.48 Å, where S had 2 Ge at 2.37 to 2.57 Å and 2 Ir at 2.40 to 2.44 Å.", "With the Fermi level less than 1.07 eV below the conduction-band bottom its energy is below zero, so it would form until it had pushed the Fermi level back."]}, "run_times": {"this_property": ["Our DFT code, HSE06 single point with band energies (32 atoms, 32 k-points, bands at 1 k-point): 3.4 min on 32 vCPUs (AMD EPYC).", "Our DFT code, r²SCAN single point with band energies (32 atoms, 32 k-points, bands at 4 k-points): 11 s on 16 vCPUs (AMD EPYC).", "Our DFT code, r²SCAN DFPT Γ-point phonons, permittivity and Born charges with their ground state (32 atoms, 54 k-points, further k-points of its own for the field's response): 12 s on one H100 GPU.", "pydefect, finite-size charge corrections, 8 runs: 1 to 3 s each on 4 vCPUs (AMD EPYC), summing to 18 s.", "Its runs, timed or not, include those on the perfect crystal, and any on an element, but not those behind its hull of competing phases."]}}